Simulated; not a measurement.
{"subject": "A step of wet etching: the Ge–Si bond of GeH₃–SiH₃, attacked in water by HF, with 3 further water molecules", "context": "The cluster is a free molecule that stands for one site of SiGe, with no lattice to hold it. The etchant is met in dilute HF. Clusters and etchants are crossed systematically, so this needn't be a workable etch, and one step's rate isn't a film's etch rate.", "cluster_smiles": "[GeH3:1][SiH3:2]", "etchant_smiles": "[FH:3]", "numbered_atoms": "1 is the centre, 2 leaves it, and 3 or an atom like it attacks. Protons on N, O, S and halogens are free to move, so the names are of the starting forms.", "total_charge": 0, "method": {"search": "A learned potential (OrbMol-v2), with a correction for the solvent that we fitted to DFT, searched at random for the complexes, intermediates and saddles, with protons passing directly or by way of the other molecules. It kept only paths on which the named etchant breaks the named bond, though a water may bind the centre too, and which leave the cluster's other bonds whole. So an attack by another of the molecules, on another bond or on a capping group may be faster. Most of that search ran on a quicker network that we taught to copy the potential, which then refined the lowest. All structures are closed shells, so no path by way of radicals, or of the solid's own electrons and holes, was searched.", "structures_and_vibrations": "B3LYP-D4 in PySCF, in a C-PCM continuum of water with SMD's radii (but at least 2 Å for metals), then converged the lowest candidates, followed each saddle downhill to both its ends by relaxations in short steps, and gave the vibrations, by differences of its forces. Its basis is def2-SVP on H to F, and def2-TZVP on heavier atoms without the main groups' f functions, with diffuse functions on N, chalcogens and halogens. Every structure, vibration and energy here is from DFT or beyond. ", "energies": "Final energies are single points by PySCF, in the def2-TZVPD basis with density fitting, in SMD's continuum of water at 25 °C, with SMD18's radii for Br and I and at least 2 Å for each metal. Elements past Kr have def2's scalar-relativistic core potentials, and there is no other relativity, no spin–orbit coupling and no counterpoise correction. The second continuum is C-PCM, with 1.2 times the van der Waals radii (1.32 Å for H, and at least 2.4 Å for metals) and no surface tensions. The values in a vacuum are on the same structures. There most ions with two or more negative charges don't bind their last electrons, which only the basis holds in. CCSD(T) is a composite estimate of its basis limit in a vacuum, with ωB97M-V's solvation energy added: Hartree–Fock in quadruple zeta, MP2's correlation extrapolated from triple and quadruple zeta (both by PySCF), and Psi4's DLPNO-CCSD(T) less its local MP2 in triple zeta, with its normal cut-offs, but for a tight one on pairs and looser ones on triples. The bases are jun-cc-pV(n+d)Z for H, B to F and Al to Cl, cc-pwCVnZ for the d block, and aug-cc-pwCVnZ less its highest diffuse shell for the heavier p block, with core potentials from Cu on. The d block's outer cores and the heavier p block's d shells are correlated, and other cores are frozen. On 14 small reactions of ours, the local approximation was 0.014 eV (0.6% of their mean size) from canonical CCSD(T) on average, and at most 0.04 eV (3%), and bound every complex a little too weakly.", "charges_and_bond_orders": "Charges, Wiberg's bond orders (both in intrinsic atomic orbitals) and frontier levels are ωB97M-V's in SMD. Atoms are numbered by their lines in that point's own structure, and angles are in degrees.", "free_energies": "A free energy adds to each method's energy the zero-point and thermal terms of a rigid rotor and harmonic oscillator, with Grimme's free-rotor entropy for soft modes, at 1 mol/L. Each state is the lowest arrangement that was found for it, with no symmetry number or entropy of conformers, so values are for one bond. Changes of conformer and of hydrogen bonds, the moves of protons away from an intermediate's centre or within the reactants' and products' complexes, and a metal's uptake of water are all taken to be fast.", "barriers_and_rates": "The barrier is the largest rise in free energy along the path, from the separate reactants, their complex, or any intermediate that is reached before that rise's top. B3LYP-D4, with estimated thermal terms, judges which minima off the path are so reached. But where such a minimum seemed deep enough to raise the barrier, and its way in lay within about 30 kJ/mol of that top, ωB97M-V at 25 °C settles it for all methods. Every method's barrier is along the path that is lowest by ωB97M-V, which needn't be its own lowest. Rates are Eyring's, with no tunnelling or recrossing. The continuum is that of pure water at 25 °C at every temperature, which is a rough stand-in for a hot or concentrated bath, and its own entropy is counted in the energy. Bringing molecules together costs a gas's entropy here, so a barrier from the separate reactants probably grows too fast with temperature, by roughly 15 kJ/mol in 100 K, and these rates give no reliable activation energy."}, "known_errors": "These calculations missed their check against measurements, in every method. On 31 measured rates of molecules in water, ωB97M-V's barriers are 13 kJ/mol (17%) off on average, which is over a hundredfold in rate. It orders 49 of 53 clearly different pairs of molecules' rates rightly, but its differences are about as far off as the measured ones are large. Against 19 etch rates of Si, Ge and their compounds, each taken as one site's barrier, it's 27 kJ/mol (30%) off, and orders only 16 of 21 clear pairs rightly, so it doesn't predict selectivities. Its 22 activation energies are 30 kJ/mol (51%) too low on average. No molecule tested an oxidation, fluoride's attack on Si, or any bond of Si or Ge but Si–O, and nothing tested HfO₂, ZrO₂, a low-k film or any III–V compound but AlN. For bonds of Ge, ωB97M-V rightly makes SiGe slower than Si in TMAH, but with a barrier 40 kJ/mol (46%) too high. That of Ge in H₂O₂ is 57 (83%) too high, which wrongly makes it slower than Si there, though it really etches far faster. In our own tests, three new searches in place of the one, with an earlier and less thorough way of following them up, moved 102 barriers by 4 kJ/mol (6%) on average, 13 of them by over 10, and by at most 26. Converging and vibrating the structures again in a triple-zeta basis on every atom moved 21 smaller cases' barriers by 1.2 kJ/mol (1.4%) on average, and by at most 4. The forces leave out the grid's response. Adding it, on a finer grid, moved 34 structures' free energies by 0.3 kJ/mol on average (0.4% of a typical barrier), and by at most 3.", "separate_reactants": {"about": "The zero of every level is the cluster alone at 1 mol/L, and the etchant together with its waters at 1 mol/L, each in the continuum.", "cluster": {"centre": "Ge2", "centre's_charge": 0.23, "centre's_neighbours": [{"atoms": "Ge2–Si1", "group": "SiH₃, which leaves", "length_ang": 2.39, "bond_order": 1.01, "charge": 0.43}, {"atoms": "Ge2–H6", "group": "H", "length_ang": 1.542, "bond_order": 0.97, "charge": -0.09, "angle_from_the_leaving_atom": 111}, {"atoms": "Ge2–H7", "group": "H", "length_ang": 1.542, "bond_order": 0.97, "charge": -0.09, "angle_from_the_leaving_atom": 111}, {"atoms": "Ge2–H8", "group": "H", "length_ang": 1.542, "bond_order": 0.97, "charge": -0.09, "angle_from_the_leaving_atom": 111}], "highest_filled_eV": -10.049, "lowest_empty_eV": 1.314}, "etchant_with_its_waters": {"molecules": "HF + 3 H₂O", "highest_filled_eV": -11.694}}, "mechanism": "direct: no adduct of the new group was found to lie on the path", "lowest_path_found": [{"point": "the reactants' complex", "molecules": "GeSiH₆ + HF + 3 H₂O", "free_energy_at_25_C_kJ_per_mol": {"ωB97M-V": 26.4, "PBE0-D3(BJ)": 24.6, "r²SCAN-D4": 26.1, "LC-ωPBE-D3(BJ)": 25.4, "CCSD(T)": 28.4, "ωB97M-V in C-PCM": 37.3}, "energy_without_thermal_terms_by_ωB97M-V_kJ_per_mol": -16.7, "centre": "Ge1", "centre's_charge": 0.22, "centre's_neighbours": [{"atoms": "Ge1–Si2", "group": "SiH₃, which leaves", "length_ang": 2.389, "bond_order": 1.01, "charge": 0.43}, {"atoms": "Ge1–H7", "group": "H", "length_ang": 1.543, "bond_order": 0.97, "charge": -0.09, "angle_from_the_leaving_atom": 111}, {"atoms": "Ge1–H8", "group": "H", "length_ang": 1.543, "bond_order": 0.97, "charge": -0.08, "angle_from_the_leaving_atom": 111}, {"atoms": "Ge1–H9", "group": "H", "length_ang": 1.542, "bond_order": 0.97, "charge": -0.09, "angle_from_the_leaving_atom": 111}]}, {"point": "saddle 1", "what": "Between the two ends of its descents, Ge1–F3 forms, Ge1–Si2 breaks and H14 moves from O4 to Si2.", "unstable_mode_per_cm": "180i", "that_mode_mostly_changes": ["Si2–H14", "O4–H14"], "free_energy_at_25_C_kJ_per_mol": {"ωB97M-V": 169.6, "PBE0-D3(BJ)": 168.1, "r²SCAN-D4": 166.6, "LC-ωPBE-D3(BJ)": 177.5, "CCSD(T)": 186.8, "ωB97M-V in C-PCM": 185.1}, "energy_without_thermal_terms_by_ωB97M-V_kJ_per_mol": 137.9, "centre": "Ge1", "centre's_charge": 0.82, "centre's_neighbours": [{"atoms": "Ge1–Si2", "group": "SiH₃, which leaves", "length_ang": 3.292, "bond_order": 0.17, "charge": -0.12}, {"atoms": "Ge1–F3", "group": "F", "length_ang": 1.841, "bond_order": 0.53, "charge": -0.64, "hydrogen_bonds_accepted": 0, "angle_from_the_leaving_atom": 166}, {"atoms": "Ge1–H7", "group": "H", "length_ang": 1.527, "bond_order": 0.94, "charge": -0.1, "angle_from_the_leaving_atom": 88}, {"atoms": "Ge1–H8", "group": "H", "length_ang": 1.528, "bond_order": 0.94, "charge": -0.1, "angle_from_the_leaving_atom": 84}, {"atoms": "Ge1–H9", "group": "H", "length_ang": 1.53, "bond_order": 0.93, "charge": -0.09, "angle_from_the_leaving_atom": 66}], "other_changing_bonds": [{"atoms": "Si2–H14", "length_ang": 2.051, "bond_order": 0.33}, {"atoms": "O4–H14", "length_ang": 1.1, "bond_order": 0.54}]}, {"point": "the products' complex", "molecules": "GeH₅OF + SiH₄ + 2 H₂O", "free_energy_at_25_C_kJ_per_mol": {"ωB97M-V": 10.7, "PBE0-D3(BJ)": 32.3, "r²SCAN-D4": 24.7, "LC-ωPBE-D3(BJ)": 20.2, "CCSD(T)": 24.2, "ωB97M-V in C-PCM": 17.0}, "energy_without_thermal_terms_by_ωB97M-V_kJ_per_mol": -24.7, "centre": "Ge1", "centre's_charge": 0.86, "centre's_neighbours": [{"atoms": "Ge1–Si2", "group": "SiH₄, which leaves", "length_ang": 4.223, "bond_order": 0, "charge": 0.57}, {"atoms": "Ge1–F3", "group": "F", "length_ang": 1.861, "bond_order": 0.5, "charge": -0.66, "hydrogen_bonds_accepted": 0}, {"atoms": "Ge1–O6", "group": "OH₂", "length_ang": 2.435, "bond_order": 0.2, "charge": -0.76, "hydrogen_bonds_accepted": 0}, {"atoms": "Ge1–H7", "group": "H", "length_ang": 1.528, "bond_order": 0.94, "charge": -0.1}, {"atoms": "Ge1–H8", "group": "H", "length_ang": 1.528, "bond_order": 0.93, "charge": -0.11}, {"atoms": "Ge1–H9", "group": "H", "length_ang": 1.528, "bond_order": 0.94, "charge": -0.11}]}], "barrier": {"at_25_C_kJ_per_mol": {"ωB97M-V": 169.6, "PBE0-D3(BJ)": 168.1, "r²SCAN-D4": 166.6, "LC-ωPBE-D3(BJ)": 177.5, "CCSD(T)": 186.8, "ωB97M-V in C-PCM": 185.1}, "range_over_the_methods_kJ_per_mol": 20.2, "that_range_as_percent_of_ωB97M-V's_barrier": 12, "by_ωB97M-V_it_runs": "from the separate reactants to saddle 1", "its_parts_by_ωB97M-V_kJ_per_mol": {"energy_in_a_vacuum": 208.2, "the_continuum": -70.2, "zero_point_energy": -6.8, "thermal_enthalpy": 5.0, "minus_T_times_entropy": 33.5}, "the_same_rise_by_the_structures'_B3LYP-D4_kJ_per_mol": 179.0}, "rates": [{"celsius": 25, "barrier_by_ωB97M-V_kJ_per_mol": 169.6, "log10_of_the_rate_per_second_with_1_mol_per_L_of_etchant": {"ωB97M-V": -16.9, "PBE0-D3(BJ)": -16.7, "r²SCAN-D4": -16.4, "LC-ωPBE-D3(BJ)": -18.3, "CCSD(T)": -19.9, "ωB97M-V in C-PCM": -19.6}, "log10_of_the_dilute_rate_constant_from_the_separate_reactants_by_ωB97M-V_L_per_mol_s": -16.9}, {"celsius": 80, "barrier_by_ωB97M-V_kJ_per_mol": 177.0, "log10_of_the_rate_per_second_with_1_mol_per_L_of_etchant": {"ωB97M-V": -13.3, "PBE0-D3(BJ)": -13.1, "r²SCAN-D4": -12.9, "LC-ωPBE-D3(BJ)": -14.5, "CCSD(T)": -15.9, "ωB97M-V in C-PCM": -15.6}}], "net_reaction": {"about": "That bond's reaction with the neutral reagent, between separate molecules in the continuum with no explicit water, each at 1 mol/L but for water, which is pure. Against eight measured equilibria, ωB97M-V's net reactions are 28 kJ/mol (109%) too favourable for the four in which HF replaces a borate's OH, and 6 (47%) off on average for the rest. Against the NBS tables (Wagman et al., J. Phys. Chem. Ref. Data 11, Suppl. 2, 1982), ωB97M-V in SMD hydrates a lone HF 14 kJ/mol (43%) too weakly, and a water 4 kJ/mol (16%) too strongly, which by itself makes the side with HF too high.", "smiles": "F + [SiH3][GeH3] >> [F][GeH3] + [SiH4]", "free_energy_at_25_C_kJ_per_mol": {"ωB97M-V": -43.1, "PBE0-D3(BJ)": -25.7, "r²SCAN-D4": -37.9, "LC-ωPBE-D3(BJ)": -34.5, "CCSD(T)": -32.4, "ωB97M-V in C-PCM": -38.1}, "energy_without_thermal_terms_by_ωB97M-V_kJ_per_mol": -36.3}, "starts_in_the_search": 9372, "series": ["Ge–SiH₃, with H or SiH₃ on the centre, in which what changes is the number of SiH₃ groups on the centre", "Ge–SiH₃, with H or OH on the centre, in which what changes is the number of OH groups on the centre", "Ge–SiH₃, with H or F on the centre, in which what changes is the number of F groups on the centre", "MH₃–M′H₃, in which what changes is the elements M and M′", "GeH₃–SiH₃ with each etchant"], "structures_ang": {"the separate cluster": ["Si -0.064 -1.006 -0.659", "Ge 0.063 0.990 0.649", "H -1.444 -1.201 -1.174", "H 0.865 -0.924 -1.816", "H 0.305 -2.189 0.162", "H -0.323 2.220 -0.197", "H 1.495 1.201 1.182", "H -0.896 0.911 1.854"], "the reactants' complex": ["Ge -2.553 0.338 -0.210", "Si -1.203 -1.271 -1.347", "F 2.659 0.948 -0.989", "O 2.519 -1.258 0.738", "O 0.594 0.184 2.091", "O 0.896 2.074 0.221", "H -2.164 1.772 -0.631", "H -4.044 0.128 -0.545", "H -2.386 0.223 1.319", "H 0.236 -0.935 -1.225", "H -1.425 -2.625 -0.775", "H -1.560 -1.306 -2.790", "H 0.672 1.421 0.945", "H 2.172 -2.033 0.271", "H 2.649 -0.584 0.039", "H 1.225 -0.447 1.667", "H -0.275 -0.245 2.041", "H 0.086 2.169 -0.307", "H 1.901 1.446 -0.515"], "saddle 1": ["Ge 0.579 1.812 -0.708", "Si 1.291 -1.204 -1.817", "F 0.471 3.623 -0.398", "O -0.787 -1.295 0.522", "O -2.858 0.284 0.286", "O 0.373 -0.738 2.796", "H 0.808 1.291 0.709", "H -0.789 1.537 -1.331", "H 1.779 1.760 -1.657", "H 2.778 -1.013 -1.617", "H 1.255 -2.690 -2.117", "H 1.127 -0.650 -3.215", "H 0.981 -1.439 3.083", "H -0.073 -1.095 -0.291", "H -3.393 0.308 1.096", "H -1.577 -0.663 0.430", "H -2.576 1.203 0.145", "H -0.322 -1.080 1.398", "H 0.933 0.048 2.686"], "the products' complex": ["Ge -0.882 2.025 -0.315", "Si -0.209 -1.777 -2.024", "F -0.735 2.570 -2.088", "O 0.141 -1.088 2.136", "O 2.372 -0.438 0.661", "O -1.158 1.289 1.990", "H -1.674 3.219 0.217", "H -1.629 0.713 -0.550", "H 0.609 1.952 0.014", "H 0.710 -0.616 -1.967", "H -1.404 -1.426 -2.830", "H -0.630 -2.148 -0.651", "H 0.487 -2.928 -2.651", "H 0.950 -0.924 1.592", "H -0.374 -1.729 1.622", "H 2.050 0.166 -0.028", "H 2.775 -1.172 0.172", "H -0.686 0.420 2.092", "H -0.716 1.893 2.606"]}, "run_times": ["search by a learned potential (OrbMol-v2) plus a model of solvation, 2 runs (11 to 19 atoms): 238 to 1,262 s each on 16 vCPUs (AMD EPYC).", "convergence of saddles, with the descents to their ends, by B3LYP-D4 in C-PCM water, in PySCF, 3 runs (19 atoms): 591 to 839 s each on 4 vCPUs (AMD EPYC).", "relaxation of the lowest candidates by B3LYP-D4 in C-PCM water, in PySCF, 7 runs (2 to 19 atoms): 12 to 309 s each on 4 vCPUs (AMD EPYC).", "vibrations by B3LYP-D4 in C-PCM water, in PySCF, 3 runs (19 atoms): 238 to 246 s each on 16 vCPUs (AMD EPYC).", "search by a learned potential (OrbMol-v2) plus a model of solvation, 4 runs (2 to 8 atoms): 11 to 20 s each on 4 vCPUs (AMD EPYC).", "vibrations by B3LYP-D4 in C-PCM water, in PySCF, 5 runs (2 to 11 atoms): 7 to 113 s each on 4 vCPUs (AMD EPYC).", "def2-TZVPD single points in PySCF, in four functionals in SMD water, and in ωB97M-V also in C-PCM and a vacuum, 8 runs (2 to 19 atoms): 11 to 280 s each on 4 vCPUs (AMD EPYC, Intel Xeon)."]}